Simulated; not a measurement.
{"material": "Two layers of InSe, parallel, at −4% biaxial strain", "series": ["Two layers of InSe, parallel: the biaxial strain changes"], "method": "Plane-wave PAW DFT in VASP, with static nuclei and a dipole correction, for a free-standing stack. It's relaxed in r²SCAN+rVV10 at 380 eV and 9×9 k-points, and again in each of rev-vdW-DF2, optB86b-vdW and LDA, on that method's own lattice. The lattice is the lone layer's, with the stated strain (positive is tensile). HSE06-D3(BJ) gives single points on the r²SCAN+rVV10 structures, at 350 eV and 6×6 k-points. Levels are generalised Kohn–Sham ones, on the mesh and the lines of symmetry, or for HSE06 on its mesh and at the main method's edges and valleys. Spin–orbit coupling is left out unless it's named, and starts with spin were tried in r²SCAN+rVV10. Each layer's type of structure is assumed, and it may never have been made in that form. The whole upper layer is shifted along the cell's long diagonal, and at each shift only its mean place in the plane is held. Each stacking keeps its symmetry, which in the hollows is threefold. Barriers and stresses are read from a Fourier series through those energies and slopes. Real bilayers switch by moving their walls, so the barrier gives no coercive field. The FFT grids are set by hand, so that compared runs share them, and VASP warns wherever one is under its accurate size.", "definitions": "In the eclipsed stacking the facing anions lie over each other, and the hollow ones are a third and two thirds of the cell's long diagonal from it. A stacking's letters are its planes' sites from the bottom, with capitals for the anions and a space between layers. Two layers are parallel if the sites run the same way from the first plane of each to its second. The binding energy is against the layers alone on the same lattice, per area of one interface, and a spacing is between the facing planes of atoms. The potential's step is the electrostatic potential in the vacuum above less that below, and so is positive where the dipole points up. An electron's vacuum level is that much higher below than above. The polarisation is the dipole per area, which is ε₀ times the step. The moved electrons are those that cross the middle of a gap as the layers are put together.", "known_errors": ["Against measurements, r²SCAN+rVV10's mean absolute error, as a share of their mean, is 16% for the steps of BN's and four dichalcogenides' parallel stacks of 2 to 6 layers (chiefly Wang et al., arXiv:2108.07659, and Cao et al., arXiv:2407.20303; 14 values, mostly too low; 18% in changes between like cases, with 13 of 16 the right way; mark met); 2.8% for a BN bilayer's steps up to 1.7 GPa (arXiv:2609.30491; 5 values, mostly too high; 13% in changes between like cases, with 10 of 10 the right way; mark met); 6% for the splittings at K between the layers of WSe₂ (2 values; 36% in changes between like cases, with 1 of 1 the right way; mark met); 7% for bilayers' shear modes (10 values, mostly too low; 29% in changes between like cases, with 4 of 4 the right way; mark met); 6% for their breathing modes (7 values, mostly too low; 48% in changes between like cases, with 5 of 5 the right way; mark met); 51% for a shear wall's width in WS₂ (Weston et al., arXiv:1911.12664, who don't define it; 1 value, too high; mark missed); 0.3% for hexagonal layers' lattice constants, against their bulk crystals' (11 values, mostly too high; 2.2% in changes between like cases, with 53 of 53 the right way; mark met); 1.6% for the distances between layers' middles, against their bulk crystals' (13 values, mostly too high; 3.4% in changes between like cases, with 67 of 67 the right way; mark met). The marks are our own, and were set beforehand.", "Barriers and binding energies weren't checked against measurements. In an early sample of these bilayers, the bridge's energy differs from the RPA's by 6% (40 cases, and 30% at worst) in r²SCAN+rVV10, and by 77% (40 cases, mostly above, and 124% at worst) in HSE06-D3(BJ). Neither the RPA nor HSE06-D3(BJ) has its own spacings, on which that energy depends steeply.", "The LDA has no long-range dispersion. Its binding energies in an early sample of bilayers differ from r²SCAN+rVV10's by 34% (144 cases, mostly below, and 50% at worst).", "In an early sample, Quantum ESPRESSO differs from VASP by 7% (47 cases, mostly below, and at worst −9.9 against +1.9 mV) in the step, and 11% (56 cases, mostly below, and 18% at worst) in the bridge's energy. Each such percentage is the sum of the differences' sizes over the sum of the values'. A later case can differ by more than the sample's worst.", "A Janus layer's own step differs between the codes through Quantum ESPRESSO's potentials, which were made for PBE. In one MoSSe layer its step is 11% under VASP's with PseudoDojo's and 5% over with SG15's, while harder potentials move VASP's by under 2%.", "Band edges and gaps weren't checked against measurements. These methods' gaps, HSE06's included, are usually under a free layer's quasiparticle gap."], "layers_from_the_bottom": [{"layer": "InSe", "structure": "of GaSe's type", "r²SCAN+rVV10": {"own_lattice_constant_A": 4.005, "strain_percent": -4.0, "size_of_its_own_step_V": 0.0}}], "symmetry": "The two hollow stackings are each other's mirror images, with the same energy and opposite dipoles. So only the first is listed, and the bridge and the eclipsed stacking have no vertical dipole.", "lattice_constant_A": {"r²SCAN+rVV10": 3.845, "rev-vdW-DF2": 3.873, "optB86b-vdW": 3.861, "LDA": 3.793}, "binding_energy_in_the_lower_hollow_meV_per_A2": {"r²SCAN+rVV10": 15.21, "LDA": 9.64}, "stackings": {"first hollow": {"sites": "AbbA BccB", "spacing_A": {"r²SCAN+rVV10": 3.193, "rev-vdW-DF2": 3.08, "optB86b-vdW": 3.088, "LDA": 2.954}, "potential's_step_mV": {"r²SCAN+rVV10": -8.5, "rev-vdW-DF2": -17.0, "optB86b-vdW": -15.8, "LDA": -21.4, "HSE06-D3(BJ)": -8.2}, "upward_force_left_on_the_upper_layer_eV_per_A_per_cell": {"HSE06-D3(BJ)": -0.1}, "electrons_moved_up_1e12_per_cm2": {"r²SCAN+rVV10": [0.34]}, "rise_of_the_mean_potential_at_the_atoms_between_the_layers_mV": {"r²SCAN+rVV10": -8.2, "rev-vdW-DF2": -16.4, "rev-vdW-DF2 with spin–orbit coupling": -16.5, "optB86b-vdW": -15.2, "LDA": -21.2, "HSE06": -7.6}, "shear_mode_of_rigid_layers_per_cm": {"r²SCAN+rVV10": 11.4, "optB86b-vdW": 11.8, "LDA": 12.6}, "breathing_mode_of_rigid_layers_per_cm": {"r²SCAN+rVV10": 22.3, "rev-vdW-DF2": 22.7, "optB86b-vdW": 22.6, "LDA": 23.5}, "gap_eV": {"r²SCAN+rVV10": 2.228, "rev-vdW-DF2": 1.56, "rev-vdW-DF2 with spin–orbit coupling": 1.502, "optB86b-vdW": 1.639, "LDA": 1.713, "HSE06": 2.597}, "valence_and_conduction_edges_against_the_vacuum_above_eV": {"r²SCAN+rVV10": [-6.207, -3.979], "rev-vdW-DF2": [-6.061, -4.501], "rev-vdW-DF2 with spin–orbit coupling": [-5.993, -4.491], "optB86b-vdW": [-6.042, -4.403], "LDA": [-6.026, -4.313], "HSE06": [-6.43, -3.833]}, "their_places": {"r²SCAN+rVV10": ["0.21 of the way from Γ to K, with 50% and 50% on the layers from the bottom", "Γ, with 50% and 50% on the layers from the bottom"], "rev-vdW-DF2 with spin–orbit coupling": ["0.17 of the way from Γ to M, with 45% and 55% on the layers from the bottom", "Γ, with 50% and 50% on the layers from the bottom"], "HSE06": ["0.21 of the way from Γ to K, with 50% and 50% on the layers from the bottom", "Γ, with 50% and 50% on the layers from the bottom"]}}, "bridge": {"sites": "midway between the hollows", "energy_over_the_first_hollow_meV_per_cell": {"r²SCAN+rVV10": 14.43, "LDA": 15.45, "HSE06-D3(BJ)": 23.02}, "spacing_A": {"r²SCAN+rVV10": 3.305, "LDA": 3.086}, "upward_force_left_on_the_upper_layer_eV_per_A_per_cell": {"HSE06-D3(BJ)": -0.097}}, "eclipsed": {"sites": "AbbA AbbA", "energy_over_the_first_hollow_meV_per_cell": {"r²SCAN+rVV10": 70.64, "LDA": 63.48, "HSE06-D3(BJ)": 117.17}, "spacing_A": {"r²SCAN+rVV10": 3.842, "rev-vdW-DF2": 3.742, "optB86b-vdW": 3.739, "LDA": 3.684}, "upward_force_left_on_the_upper_layer_eV_per_A_per_cell": {"HSE06-D3(BJ)": -0.089}}}, "sliding_between_the_hollows": {"change_in_the_step_from_the_first_to_the_second_mV": {"r²SCAN+rVV10": 16.9, "rev-vdW-DF2": 34.1, "optB86b-vdW": 31.5, "LDA": 42.8, "HSE06-D3(BJ)": 16.5}, "half_the_change_in_polarisation_pC_per_m": {"r²SCAN+rVV10": 0.075, "rev-vdW-DF2": 0.151, "optB86b-vdW": 0.14, "LDA": 0.19, "HSE06-D3(BJ)": 0.073}, "methods_agree_on_that_change's_sign": "yes", "barrier_from_the_lower_hollow_meV_per_cell": {"r²SCAN+rVV10": 14.43, "LDA": 15.45}, "barrier_from_the_lower_hollow_meV_per_A2": {"r²SCAN+rVV10": 1.127, "LDA": 1.24}, "largest_shear_stress_out_of_the_lower_hollow_MPa": {"r²SCAN+rVV10": 255.0, "LDA": 288.0}}, "lone_wall_between_opposite_domains": {"model": "These are worked out from each method's sliding curve and the layer's stiffness, by the continuum Frenkel–Kontorova model of two flat sheets that share the strain, and not from a cell with a wall in it. A shear wall runs along the slip, and a tensile one across it. The width is the slip over its steepest gradient.", "layer's_C11_and_C12_N_per_m": {"r²SCAN+rVV10": [75.8, 27.0], "rev-vdW-DF2": [66.5, 22.5], "optB86b-vdW": [67.5, 23.2], "LDA": [73.2, 26.1]}, "shear_wall's_energy_eV_per_nm": {"r²SCAN+rVV10": 0.613, "optB86b-vdW": 0.601, "LDA": 0.628}, "shear_wall's_width_nm": {"r²SCAN+rVV10": 4.08, "optB86b-vdW": 3.81, "LDA": 3.77}, "tensile_wall's_energy_eV_per_nm": {"r²SCAN+rVV10": 1.081, "optB86b-vdW": 1.05, "LDA": 1.108}, "tensile_wall's_width_nm": {"r²SCAN+rVV10": 7.19, "optB86b-vdW": 6.64, "LDA": 6.65}}, "r²SCAN+rVV10_along_the_long_diagonal": {"shift_from_the_eclipsed_stacking_A": [0.0, 1.11, 2.22, 2.775, 3.33], "energy_meV_per_cell": [70.64, 43.79, 0.0, 8.18, 14.43], "spacing_A": [3.842, 3.561, 3.193, 3.263, 3.305], "potential's_step_mV": [0.0, -0.6, -8.5, -4.3, 0.0]}, "r²SCAN+rVV10_structure_in_the_first_hollow": {"cell_A": [[3.3298, -1.9224, 0.0], [3.3298, 1.9224, 0.0], [0.0, 0.0, 29.0]], "fractional_positions": {"Se": "0.0000 0.0000 0.2547; 0.0000 0.0000 0.4449; 0.3333 0.3333 0.5551; 0.3333 0.3333 0.7453", "In": "0.3333 0.3333 0.3019; 0.3333 0.3333 0.3978; 0.6667 0.6667 0.6022; 0.6667 0.6667 0.6981"}}, "run_times": ["r²SCAN+rVV10 relaxation in VASP, 8 runs (4 to 8 atoms): 63 to 705 s each on 8 vCPUs (AMD EPYC, Intel Xeon).", "r²SCAN+rVV10 relaxation in VASP, 4 runs (8 atoms): 453 to 606 s each on 16 vCPUs (AMD EPYC, Intel Xeon).", "r²SCAN+rVV10 single point and bands in VASP (8 atoms): 180 s on 16 vCPUs (AMD EPYC).", "r²SCAN+rVV10 single points in VASP (8 atoms): 705 s on 8 vCPUs (AMD EPYC).", "rev-vdW-DF2 relaxation in VASP, 10 runs (4 to 8 atoms): 41 to 342 s each on 8 vCPUs (AMD EPYC).", "rev-vdW-DF2 single point and bands in VASP (8 atoms): 144 s on 8 vCPUs (AMD EPYC).", "rev-vdW-DF2 single point and bands with spin–orbit coupling in VASP (8 atoms): 329 s on 16 vCPUs (AMD EPYC).", "rev-vdW-DF2 single points in VASP (8 atoms): 265 s on 8 vCPUs (AMD EPYC).", "optB86b-vdW relaxation in VASP, 10 runs (4 to 8 atoms): 33 to 266 s each on 8 vCPUs (AMD EPYC, Intel Xeon).", "optB86b-vdW single point and bands in VASP (8 atoms): 157 s on 8 vCPUs (AMD EPYC).", "optB86b-vdW single points in VASP (8 atoms): 221 s on 8 vCPUs (AMD EPYC).", "LDA relaxation in VASP, 10 runs (4 to 8 atoms): 15 to 360 s each on 8 vCPUs (AMD EPYC, Intel Xeon).", "LDA single point and bands in VASP (8 atoms): 144 s on 8 vCPUs (AMD EPYC).", "LDA single points in VASP (8 atoms): 238 s on 8 vCPUs (AMD EPYC).", "HSE06-D3(BJ) single point in VASP, 3 runs (8 atoms): 557 to 793 s each on 32 vCPUs (AMD EPYC, Intel Xeon).", "r²SCAN+rVV10 single points with spin in VASP (8 atoms): 879 s on 8 vCPUs (AMD EPYC).", "r²SCAN+rVV10 single points of the layers, together and alone, in VASP (8 atoms): 363 s on 8 vCPUs (AMD EPYC)."]}